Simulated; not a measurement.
{"formula": "AgGaS2", "space_group": "I-42d", "property": "a first look at the phonon spectrum and its stability", "method": {"name": "harmonic phonons in a learned potential, starting from the crystal as relaxed in r²SCAN", "program": "the learned potential PET-OMAD", "settings": {"potential": "PET-OMAD"}, "run_in": "PET-OMAD", "by_quantity": ["standard entropy: PET-OMAD, harmonic, on a structure that the potential relaxed and DFT didn't, at 298 K", "heat capacity: PET-OMAD, harmonic, at constant volume, on a structure that the potential relaxed and DFT didn't, at 298 K", "highest phonon at Γ without LO–TO splitting: PET-OMAD, harmonic, on a structure that the potential relaxed and DFT didn't"], "in_general": "The potential, and not DFT, relaxes the crystal. Force constants come from moving each atom in a supercell. A potential has no electric fields or spins, so the LO–TO splitting is missing. In PET-MAD, 14 of 217 non-magnetic crystals known at room temperature have imaginary modes, and nine in ten of the stable ones' entropies lie within 8% of measured ones (CRC Handbook; Robie and Hemingway, 1995). The potential gives the forces, and no DFT is run. Our own scripts relax the crystal, and find the force constants and frequencies at the calculated wavevectors. phonopy interpolates, and the scripts sum over its modes."}, "notes": ["Dispersion: every mode's frequency in cm⁻¹ along three lines from Γ, in the reciprocal axes of the conventional cell, up to the wave that doubles the primitive cell. A point with * is interpolated."], "values": {"has_no_imaginary_phonon_by_a_learned_potential": true, "lowest_optical_phonon_at_Γ_(negative_if_imaginary)_by_a_learned_potential_in_cm⁻¹": 35, "highest_phonon_at_Γ_without_the_LO_shift_by_a_learned_potential_in_cm⁻¹": 349, "lowest_phonon_among_the_waves_that_double_the_cell_(negative_if_imaginary)_by_a_learned_potential_in_cm⁻¹": 35, "most_imaginary_phonon_(negative_or_0_if_there_is_none)_by_a_learned_potential_in_cm⁻¹": 0, "top_of_the_phonon_spectrum_by_a_learned_potential_in_cm⁻¹": 375, "mean_phonon_frequency_by_a_learned_potential_in_cm⁻¹": 193, "ratio_of_the_lowest_phonon_gap's_upper_edge_to_its_lower_(1_if_there_is_no_gap)_by_a_learned_potential": 1.16, "zero-point_energy_by_a_learned_potential_in_meV_per_atom": 35.8, "vibrational_entropy_at_298_K_by_a_learned_potential_in_J/(K·mol_of_atoms)": 34.3, "harmonic_heat_capacity_at_298_K_by_a_learned_potential_in_J/(K·mol_of_atoms)": 22.7}, "structure": {"cell": {"a": 5.758, "c": 10.384}, "sites": [["Ag", "4a", 0, 0, 0], ["Ga", "4b", 0, 0, 0.5], ["S", "8d", 0.2894, 0.25, 0.125]], "relaxed_in": "r²SCAN", "starting_structure": "a measured one from the Crystallography Open Database"}, "notes_on_the_results": {"notes": ["Harmonic phonons in the learned potential PET-OMAD, which learned PBEsol, from moving each atom in a supercell at least 15 Å across. The potential itself relaxed the crystal, to 20.96 Å³ per atom, and every value here is for that structure, which DFT didn't relax. The potential has no electric fields, so a polar insulator's LO–TO splitting is missing, and the top of its spectrum may be too low.", "Stability: no mode is imaginary at the wavevectors that were calculated, and the interpolation finds none between them, though it can miss a weak instability to a uniform strain.", "At Γ the optical modes are at 35 (×2), 55, 69, 96 (×2), 155 (×2), 181, 216, 231 (×2), 254, 286, 310 (×2), 325, 339, 346 (×2) and 349 cm⁻¹. The whole spectrum's top is 375 cm⁻¹.", "On the zone's boundary, where a wave doubles the cell, the lowest mode at each point is 35 cm⁻¹ at q = (1/2, 0, 1/2), 39 cm⁻¹ at q = (1/2, 1/2, 0) and 41 cm⁻¹ at q = (0, 0, 1). The softest has 69% of its kinetic energy on Ag, 16% on S and 15% on Ga. Ag moves furthest. Here q is in the reciprocal axes of the conventional cell.", "Branches, with each element's share of their kinetic energy: 12 from 0 to 181 cm⁻¹ (47% Ag, 36% Ga, 17% S); 4 from 210 to 254 cm⁻¹ (88% S); 8 from 282 to 375 cm⁻¹ (81% S, 19% Ga). The widest gap between them spans 29 cm⁻¹. The lowest gap runs from 181 to 210 cm⁻¹, and the frequency of its upper edge is 1.16 times that of its lower edge.", "The mean frequency is 193 cm⁻¹. By element it is 74 for Ag, 173 for Ga and 262 for S. At 298 K the root-mean-square displacement along one axis, averaged over all directions, is 0.162 Å for Ag, 0.108 Å for Ga and 0.114 Å for S.", "The zero-point energy is 35.8 meV per atom, and the vibrational free energy, with it, is −22 meV per atom at 298 K, −158 at 600 K and −397 at 1000 K. At 298 K the entropy is 34.3 and the heat capacity at constant volume 22.7 J/(K·mol of atoms), which is 91% of 3R. These leave out anharmonicity, thermal expansion and any part of the electrons or spins.", "Along (ζ, 0, 0), ζ = 0: 0 (×3), 35 (×2), 55, 69, 96 (×2), 155 (×2), 181, 216, 231 (×2), 254, 286, 310 (×2), 325, 339, 346 (×2), 349; ζ = 1/4*: 27, 37, 37, 45, 54, 65, 72, 96, 97, 147, 154, 175, 215, 233, 235, 250, 283, 312, 324, 326, 341, 348, 351, 352; ζ = 1/2: 41, 42, 47, 55, 63, 71, 81, 95, 117, 140, 155, 166, 211, 232, 238, 245, 284, 308, 323, 335, 339, 349, 353, 358; ζ = 3/4*: 40, 47, 50, 55, 55, 58, 84, 89, 132, 136, 159, 162, 216, 232, 234, 244, 294, 306, 323, 330, 341, 344, 356, 359; ζ = 1: 41 (×2), 52 (×2), 53 (×2), 84 (×2), 133 (×2), 162 (×2), 229 (×2), 234 (×2), 305 (×2), 323 (×2), 341 (×2), 360 (×2).", "Along (ζ, ζ, 0), ζ = 0: as above; ζ = 1/8*: 16, 20, 38, 39, 49, 58, 70, 96, 97, 151, 154, 178, 216, 231, 234, 252, 284, 309, 322, 325, 341, 346, 349, 352; ζ = 1/4: 30, 33, 41, 44, 63, 69, 81, 96, 101, 144, 154, 173, 216, 232, 240, 246, 284, 306, 324, 332, 343, 343, 350, 365; ζ = 3/8*: 40, 40, 41, 44, 58, 60, 84, 91, 120, 139, 160, 170, 218, 231, 240, 242, 289, 304, 321, 331, 342, 344, 348, 365; ζ = 1/2: 39 (×2), 47 (×2), 49 (×2), 88 (×2), 133 (×2), 167 (×2), 224 (×2), 240 (×2), 298 (×2), 325 (×2), 344 (×2), 352 (×2).", "Along (0, 0, ζ), ζ = 0: as above; ζ = 1/4*: 17 (×2), 33, 38 (×2), 55, 70, 95 (×2), 156 (×2), 177, 224, 231 (×2), 252, 288, 312 (×2), 322, 344, 346 (×2), 357; ζ = 1/2: 30 (×2), 43 (×2), 51, 54, 82, 91 (×2), 158 (×2), 169, 230 (×2), 233, 247, 293, 316 (×2), 317, 344 (×2), 348, 372; ζ = 3/4*: 38 (×2), 49 (×2), 53, 53, 86 (×2), 105, 155, 161 (×2), 230 (×2), 235, 239, 299, 312, 321 (×2), 342 (×2), 351, 373; ζ = 1: 41 (×2), 52 (×2), 53 (×2), 84 (×2), 133 (×2), 162 (×2), 229 (×2), 234 (×2), 305 (×2), 323 (×2), 341 (×2), 360 (×2)."]}, "run_times": {"this_calculation": ["The learned potential PET-OMAD, relaxation, and finite-displacement phonons in a supercell (256 atoms, 48 displacements): 45 s on 4 vCPUs (AMD EPYC).", "phonopy, phonon spectrum and thermal properties from given force constants (8 atoms): 2 s on 4 vCPUs (Intel Xeon).", "phonopy, phonon dispersion from given force constants (8 atoms): 1 s on 4 vCPUs (Intel Xeon).", "Together these used 3.2 vCPU-minutes."]}}